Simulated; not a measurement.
{"formula": "K2SrTa2O7", "space_group": "I4/mmm", "property": "relaxed structure and formation energy", "method": {"name": "r²SCAN", "program": "dft", "known_error": "On oxides and halides in our tests, it missed measured formation enthalpies by 0.07 eV per atom and volumes by 1% on average. Its competing phases and elements may have used one too. Put on one zero, their energies agreed within 0.13 meV per atom in nine of ten, but about one magnetic run in fifty ended in another state."}, "notes": ["The values with spin–orbit coupling rest on a further run, with no atom moved. All the others leave it out.", "The hull is built from a list of measured and predicted phases of these elements, in the same method. Most of those were relaxed by a learned potential and then loosely by DFT, which in a few left the potential's cell as it was.", "In our tests the cohesive energies of 22 transition metals missed by 0.4 eV per atom on average, and a compound carries its elements' errors in proportion.", "A label such as O1 counts that element's sites, in the structure's order.", "The formation energy is relative to bcc K, fcc Sr (ferromagnetic in r²SCAN, unlike the real metal; the moments lower that metal by about 8 meV per Sr atom), bcc Ta and O₂ molecules.", "Our list of phases has no other structure of this formula, so none was compared.", "The gap in r²SCAN is typically 20 to 30% too narrow, by our tests."], "caution": "Some of these results are doubtful; see the notes after them.", "values": {"formation_energy_eV_per_atom": -3.007, "energy_above_hull_meV_per_atom": 0, "cohesive_energy_eV_per_atom": 6.28, "band_gap_eV": 2.61, "gap_is_direct": false, "least_direct_gap_eV": 3.06, "density_g_per_cm3": 6.16, "volume_Å3_per_atom": 14.36, "magnetic_order": "none", "formation_energy_with_spin_orbit_eV_per_atom": -3.004, "band_gap_with_spin_orbit_eV": 2.6, "least_direct_gap_with_spin_orbit_eV": 3.0, "dimensions_of_bonding": 3, "is_polar": false, "nearest_neighbours_Å": {"Ta–O": 1.85, "K–O": 2.72, "Sr–O": 2.76}, "neighbours": {"K": "9 O (1 at 2.72, 4 at 2.82 and 4 at 3.04 Å)", "Sr": "12 O (8 at 2.76 and 4 at 2.81 Å) [SrO₁₂ cuboctahedron]", "Ta": "6 O (1 at 1.85, 4 at 2.00 and 1 at 2.11 Å) [TaO₆ octahedron, uneven bonds, angles 84 to 96°]", "O1": "2 Ta at 2.11 Å (180° apart) and 4 Sr at 2.81 Å", "O2": "1 Ta at 1.85 Å and 5 K (1 at 2.72 and 4 at 2.82 Å)", "O3": "2 Ta at 2.00 Å (169° apart), 2 Sr at 2.76 Å and 2 K at 3.04 Å"}, "shortest_distances_of_other_pairs_Å": {"K–Ta": 3.51, "Sr–Ta": 3.51, "K–K": 3.75, "Sr–Sr": 3.98, "Ta–Ta": 3.98}, "lowest_mixture_of_other_formulas": [{"formula": "Sr5Ta4O15", "space_group": "P-3c1", "share_of_atoms": 0.4, "formation_energy_eV_per_atom": -3.329, "structure_is_from": "the Materials Project"}, {"formula": "KTaO3", "space_group": "Pm-3m", "share_of_atoms": 0.333, "formation_energy_eV_per_atom": -2.928, "structure_is_from": "the Materials Project"}, {"formula": "K3TaO4", "space_group": "P-1", "share_of_atoms": 0.267, "formation_energy_eV_per_atom": -2.459, "structure_is_by_analogy": true}], "energy_above_that_mixture_meV_per_atom": -44}, "measured": ["Measured at an unlisted temperature: a = 3.986 Å and c = 21.785 Å (Crosnier-Lopez et al., Journal of Materials Chemistry 11, 1146, 2001; COD 7221278). The relaxed volume is 0.4% smaller. In the measured cell, the relaxed fractional coordinates put every atom within 0.05 Å of its measured place.", "The measured optical gap is about 3.8 eV, at an unstated temperature, by diffuse reflectance, on a powder, taken here to be of the form with space group I4/mmm (Shimizu et al., 2004).", "Measured: volume 14.42 Å³/atom (diffraction)."], "structure": {"cell": {"a": 3.979, "c": 21.774}, "sites": [["K", "4e", 0, 0, 0.1932], ["Sr", "2a", 0, 0, 0], ["Ta", "4e", 0, 0, 0.4033], ["O", "2b", 0, 0, 0.5], ["O", "4e", 0, 0, 0.3183], ["O", "8g", 0, 0.5, 0.0877]], "relaxed_in": "r²SCAN", "before_relaxation": {"source": "a measured one from the Crystallography Open Database", "space_group": "I4/mmm", "cell": {"a": 3.986, "c": 21.785}, "sites": [["K", "4e", 0, 0, 0.1934], ["Sr", "2a", 0, 0, 0], ["Ta", "4e", 0, 0, 0.4037], ["O", "2b", 0, 0, 0.5], ["O", "4e", 0, 0, 0.3202], ["O", "8g", 0, 0.5, 0.0862]]}}, "notes_on_the_results": {"notes": ["A learned potential took the relaxation's first steps, and DFT finished it. Its relaxation looked for no distortion of lower symmetry, except any that an order of spins or orbitals brings. A separate calculation of its harmonic phonons, in the same method, gave an imaginary mode. That may mean that the crystal would distort at 0 K. These values are for the structure as given.", "Through its 12 O, Sr shares faces with 4 Sr and 8 Ta, and corners with 4 Sr. Through its 6 O, Ta shares faces with 4 Sr, and corners with 5 Ta (Ta–O–Ta 169 to 180°). That count leaves out K.", "The relaxed crystal is itself among the listed phases, one from the Materials Project, and the Materials Project or the COD lists a sample in its space group.", "No moments survive from a start with parallel spins.", "The band gap is indirect, from the zone-boundary point k = (0.5, 0.5, 0) to Γ. The least direct gap lies at Γ. Here k is in the reciprocal axes of the conventional cell."]}, "run_times": {"relaxation_and_ground_state": ["r²SCAN single point, 3 runs (12 atoms): from 3 s (49 k-points) to 6 s (256 k-points) on 4 vCPUs, summing to 14 s.", "r²SCAN relaxation (12 atoms, 64 k-points, 6 steps): 15 s on 4 vCPUs (Intel Xeon Platinum 8488C).", "r²SCAN single point with band energies, 3 runs (12 atoms, 64 k-points): from 5 s (bands at 6 k-points) to 12 s (bands at 15 k-points) on 4 vCPUs (Intel Xeon), summing to 27 s.", "r²SCAN+SOC single point with band energies (12 atoms, 49 k-points, bands at 9 k-points): 11 s on 4 vCPUs (Intel Xeon 6975P-C).", "Together these used 4.5 vCPU-minutes."]}}